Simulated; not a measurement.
{"formula": "LiZnN", "space_group": "F-43m", "property": "relaxed structure and ground state", "method": {"name": "PBEsol", "program": "dft", "in_general": "The crystal is relaxed with density functional theory in a plane-wave PAW code, using PBEsol, a GGA functional, with spin. DFT starts from a learned potential's guess (PET-MAD or PET-OMat) where that lies near the starting structure, and from the starting structure too where the guess goes far. A few collinear magnetic orders are tried wherever a moment survives, and the relaxation keeps the starting symmetry unless such an order lowers it. All this is at 0 K, for perfectly ordered crystals, without zero-point energy, spin–orbit coupling, a Hubbard U or long-range dispersion forces."}, "values": {"volume_Å3_per_atom": 9.51, "density_g_per_cm3": 5.02, "formation_energy_eV_per_atom": -0.34, "band_gap_eV": 0.69, "least_direct_gap_eV": 0.69, "magnetic_order": "none"}, "structure": {"cell": {"a": 4.851}, "sites": [["Li", "4a", 0, 0, 0], ["Zn", "4b", 0.5, 0.5, 0.5], ["N", "4c", 0.25, 0.25, 0.25]], "relaxed_in": "PBEsol", "starting_structure": "a measured one from the Crystallography Open Database", "before_relaxation": {"space_group": "F-43m", "cell": {"a": 4.877}, "sites": [["Li", "4a", 0, 0, 0], ["Zn", "4b", 0.5, 0.5, 0.5], ["N", "4c", 0.25, 0.25, 0.25]]}}, "measured": ["Measured at an unlisted temperature: a = 4.877 Å (Juza and Hund, Naturwissenschaften 33, 121, 1946; COD 1528616). Cells that old were often given in kX units, and so may be 0.2% too short. The relaxed volume is 1.6% smaller."], "notes_on_the_results": {"notes": ["Relaxed LiZnN: space group F-43m, 3 atoms in the primitive cell, 9.51 Å³ per atom, 5.02 g/cm³", "Neighbours: Li has 4 N at 2.10 Å and 6 Zn at 2.43 Å [LiN₄ tetrahedron]. Zn has 4 N at 2.10 Å and 6 Li at 2.43 Å [ZnN₄ tetrahedron]. N has 4 Zn at 2.10 Å and 4 Li at 2.10 Å [NZn₄Li₄ cube]. The shortest Li–Li distance is 3.43 Å and Zn–Zn 3.43 Å.", "Formation energy: −0.340 eV per atom, from bcc Li (space group Im-3m), hcp Zn (space group P6_3/mmc) and N₂ molecules.", "Magnetism: no moments survive from a start with parallel spins.", "Band gap (PBEsol): 0.69 eV, direct, at Γ."]}, "run_times": {"this_calculation": ["PBEsol single point, 3 runs (3 atoms): from 3 s (7×7×7 k-mesh, spin-polarised) to 3 s (11×11×11 k-mesh) on 4 vCPUs, summing to 9 s.", "PBEsol relaxation (3 atoms, 9×9×9 k-mesh, 5 steps): 4 s on 4 vCPUs (AMD EPYC).", "PBEsol single point with band energies, 2 runs (3 atoms, 9×9×9 k-mesh): 6 s (bands at 145 k-points) and 7 s (bands at 2 k-points) on 4 vCPUs (Intel Xeon).", "Together these used 1.7 vCPU-minutes."]}}